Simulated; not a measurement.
{"formula": "CuZn2InSe4", "space_group": "I-42m", "property": "spin–orbit splittings at the band edges", "method": {"name": "r²SCAN with spin–orbit coupling", "program": "dft", "known_error": "In our tests on 11 semiconductors with no atom heavier than tellurium, r²SCAN's split-off energies were typically 5% under the measured ones (in Carrier and Wei, arXiv:cond-mat/0403409), while its gaps are usually too narrow, and its spin splittings have had only one test against measurement (Sakano et al., arXiv:1205.3005)."}, "notes": ["The bands, and so the gap, were made self-consistent with spin–orbit coupling, with no atom moved.", "The remaining notes are on the crystal's structure and ground state.", "r²SCAN puts Cu's and Ag's filled d levels too high, so such a compound's gap is typically 0.6 to 1.1 eV too narrow, and can close."], "caution": "Some of these results are doubtful; see the notes after them.", "structure": {"cell": {"a": 5.734, "c": 11.498}, "sites": [["Cu", "2a", 0, 0, 0], ["Zn", "4d", 0, 0.5, 0.25], ["In", "2b", 0, 0, 0.5], ["Se", "8i", 0.2356, 0.2356, 0.1284]], "relaxed_in": "r²SCAN", "starting_structure": "a calculated one from the Materials Project"}, "values": {"r²SCAN_gap_without_the_coupling_eV": 0.71, "r²SCAN_gap_with_the_coupling_eV": 0.65, "valence_top_at": "Γ", "conduction_bottom_at": "Γ", "valence_split_off_energy_eV": 0.15, "valence_spin_splitting_meV": 1, "valence_spin_splitting_coefficient_α_eV_Å": 0.12, "conduction_spin_splitting_meV": 0, "conduction_spin_splitting_coefficient_α_eV_Å": "under 0.05"}, "ground_state": {"method": "r²SCAN", "program": "dft", "energy_above_hull_meV_per_atom": 5, "magnetic_order": "none"}, "notes_on_the_results": {"notes": ["r²SCAN's gap with the coupling, 0.65 eV, is well under HSE06's with spin–orbit coupling, 1.38, which can make the spin splittings many times too large.", "Without the coupling, the valence edge at Γ has three levels within 89 meV. With it, the second pair of levels there lies 43 meV lower than the first, and the third 195 meV lower. That fits one threefold level which the crystal field has split, with a split-off energy of 154 meV, though the levels' orbitals weren't examined.", "Without the coupling, the conduction edge isn't a threefold level that lies clear of the other bands, so it gets no split-off energy.", "Spins at the valence edge: the band's two branches lie within 1 meV of each other. Near Γ they part by 2αk, with a linear coefficient α of 0.12 eV Å across [0 0 1] and next to nothing along it. The two branches carry next to no spin.", "Spins at the conduction edge: the band's two branches lie within 1 meV of each other. Near Γ they have no splitting that is linear in k, or one with a coefficient under 0.05 eV Å."]}, "run_times": {"this_property": ["r²SCAN+SOC single point with band energies (8 atoms, 75 k-points, with a search for the band edges): 63 s on 16 vCPUs (AMD EPYC)."]}}